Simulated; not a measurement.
{"formula": "Ni2Co(PO4)2", "space_group": "P2_1", "property": "phonon spectrum", "method": {"name": "harmonic phonons by finite displacements in r²SCAN+U", "program": "The DFT code for the forces and phonopy 4.13 for the interpolation, with our own scripts for the force constants and sums", "known_error": "In our tests of r²SCAN on magnetic insulators, mostly with a U, the highest optical frequency at Γ, without any longitudinal shift, was typically 1% from the measured one and at worst 35% (17 crystals), and the entropy, which lacks the spins' part, up to 22% too low (4)."}, "notes": ["The force constants are from frozen waves at 8 distinct wavevectors, on a superlattice that is at least 9 Å across.", "The LO–TO splitting is from Born charges and ε∞ found by perturbation theory with PBEsol+U, on the crystal as relaxed in PBEsol+U, with a U of 3.32 eV on Co and 6.2 eV on Ni, so the longitudinal modes and the highest frequency are less sure than the rest.", "The optical frequencies at Γ are without the shift of the longitudinal modes.", "On a superlattice under 10 Å across the displacements may be off by 5% or more, since it has few of the long waves on which they rest.", "The sums over the modes are given whether or not the crystal survives to each temperature, and leave out anharmonicity, thermal expansion and the spins' part.", "An instability between the calculated wavevectors could be missed, as could a weak one to a uniform strain.", "The Debye temperature is that of a Debye spectrum with the same mean frequency, and can lie far from the usual one, which rests on the sound waves.", "The dispersion's lines are in the reciprocal axes of the conventional cell, and run from Γ up to the wave that doubles the primitive cell. A point with * is interpolated, which is least sure for the lowest branches, and can make a real mode imaginary. At ζ = 0 the longitudinal modes have their shift for that direction. On a superlattice under 10 Å across, a low mode with * can be off by half or more, as one was in our test of HfVGe.", "Wavevectors q are in the reciprocal axes of the conventional cell.", "The remaining notes are on the crystal's structure and ground state.", "In our tests on oxides, the gap in r²SCAN with a U missed measured ones by 0.5 eV on average, and was about as often too wide as too narrow.", "r²SCAN+U can choose the wrong magnetic order, or give one to a crystal that really has none."], "values": {"has_imaginary_modes": false, "highest_frequency_cm-1": 1150, "optical_frequencies_at_gamma_cm-1": [97, 113, 117, 129, 144, 150, 162, 164, 170, 174, 181, 192, 197, 199, 201, 210, 213, 214, 233, 242, 247, 252, 262, 270, 270, 286, 288, 292, 307, 312, 328, 330, 339, 340, 343, 344, 353, 357, 360, 401, 405, 441, 447, 484, 496, 506, 511, 521, 534, 547, 554, 573, 584, 603, 611, 617, 627, 628, 642, 864, 876, 887, 898, 959, 960, 963, 972, 1047, 1048, 1052, 1063, 1074, 1075, 1077, 1136], "highest_longitudinal_frequency_at_gamma_cm-1": 1150, "frequencies_at_zone_boundary_cm-1": {"q = (0, 0, 1/2)": [52, 59, 64, 66, 99, 101, 132, 143, 153, 165, 167, 168, 175, 181, 187, 188, 193, 196, 214, 215, 219, 220, 252, 252, 254, 265, 272, 272, 285, 289, 312, 312, 321, 323, 329, 339, 344, 346, 349, 357, 363, 365, 403, 403, 445, 446, 488, 490, 509, 510, 528, 530, 549, 551, 589, 590, 608, 609, 620, 621, 639, 641, 867, 876, 888, 898, 959, 960, 967, 970, 1047, 1052, 1064, 1071, 1075, 1077, 1135, 1135], "q = (1/2, 0, 0)": [73, 82, 100, 108, 114, 127, 135, 137, 149, 158, 159, 169, 180, 182, 194, 194, 211, 214, 220, 228, 236, 237, 240, 245, 256, 258, 267, 268, 275, 278, 291, 302, 315, 322, 329, 329, 340, 340, 347, 350, 359, 368, 405, 412, 437, 448, 502, 503, 503, 510, 523, 537, 546, 549, 575, 577, 607, 613, 626, 628, 632, 637, 867, 877, 906, 918, 960, 964, 980, 982, 1043, 1054, 1054, 1066, 1071, 1078, 1106, 1125], "q = (1/2, 0, 1/2)": [91, 93, 101, 103, 105, 107, 127, 138, 156, 160, 168, 174, 184, 189, 196, 203, 204, 213, 215, 216, 224, 224, 245, 245, 257, 260, 264, 267, 274, 282, 304, 308, 312, 317, 325, 330, 342, 346, 346, 348, 363, 365, 407, 409, 442, 445, 501, 502, 504, 506, 534, 534, 542, 544, 575, 577, 610, 610, 625, 627, 633, 637, 870, 872, 911, 911, 959, 961, 984, 986, 1039, 1041, 1062, 1066, 1077, 1077, 1116, 1117], "q = (0, 1/2, 1/2)": [103, 103, 121, 121, 130, 130, 137, 137, 151, 151, 171, 171, 180, 180, 191, 191, 207, 207, 219, 219, 224, 224, 236, 236, 245, 245, 260, 260, 279, 279, 283, 283, 313, 313, 323, 323, 337, 337, 340, 340, 355, 355, 430, 430, 458, 458, 504, 504, 510, 510, 546, 546, 550, 550, 574, 574, 588, 588, 627, 627, 643, 643, 869, 869, 893, 893, 967, 967, 969, 969, 1052, 1052, 1065, 1065, 1091, 1091, 1138, 1138], "q = (0, 1/2, 0)": [106, 106, 122, 122, 132, 132, 142, 142, 154, 154, 160, 160, 175, 175, 191, 191, 211, 211, 219, 219, 223, 223, 230, 230, 244, 244, 264, 264, 278, 278, 287, 287, 313, 313, 326, 326, 335, 335, 340, 340, 355, 355, 430, 430, 458, 458, 498, 498, 514, 514, 543, 543, 552, 552, 574, 574, 588, 588, 626, 626, 644, 644, 869, 869, 893, 893, 966, 966, 970, 970, 1050, 1050, 1065, 1065, 1097, 1097, 1134, 1134], "q = (1/2, 1/2, 1/2)": [117, 117, 136, 136, 141, 141, 157, 157, 159, 159, 172, 172, 187, 187, 193, 193, 201, 201, 213, 213, 220, 220, 231, 231, 247, 247, 249, 249, 279, 279, 293, 293, 307, 307, 317, 317, 335, 335, 342, 342, 359, 359, 434, 434, 448, 448, 511, 511, 526, 526, 536, 536, 542, 542, 571, 571, 590, 590, 623, 623, 639, 639, 873, 873, 902, 902, 969, 969, 978, 978, 1052, 1052, 1064, 1064, 1106, 1106, 1116, 1116], "q = (1/2, 1/2, 0)": [121, 121, 134, 134, 144, 144, 158, 158, 165, 165, 169, 169, 179, 179, 191, 191, 201, 201, 208, 208, 220, 220, 231, 231, 248, 248, 253, 253, 281, 281, 292, 292, 306, 306, 323, 323, 335, 335, 339, 339, 359, 359, 434, 434, 448, 448, 511, 511, 525, 525, 535, 535, 544, 544, 571, 571, 590, 590, 622, 622, 639, 639, 873, 873, 902, 902, 968, 968, 979, 979, 1047, 1047, 1074, 1074, 1097, 1097, 1119, 1119]}, "dispersion_cm-1": {"(ζ, 0, 0)": {"ζ = 0": [0, 0, 0, 97, 113, 117, 129, 144, 150, 162, 166, 170, 174, 181, 192, 197, 199, 201, 210, 213, 221, 233, 242, 252, 258, 262, 270, 272, 286, 289, 292, 307, 312, 328, 330, 339, 343, 344, 348, 354, 357, 377, 401, 405, 441, 447, 484, 496, 506, 521, 523, 542, 547, 554, 579, 584, 603, 611, 617, 628, 630, 642, 873, 876, 898, 912, 960, 963, 972, 980, 1047, 1052, 1063, 1063, 1074, 1076, 1102, 1136], "ζ = 1/4*": [47, 48, 85, 98, 111, 124, 138, 141, 145, 157, 166, 167, 172, 183, 196, 197, 201, 211, 216, 219, 223, 231, 248, 253, 255, 263, 267, 272, 277, 281, 294, 306, 312, 324, 330, 334, 340, 347, 348, 352, 356, 372, 404, 409, 439, 447, 489, 499, 508, 516, 520, 543, 546, 549, 578, 580, 605, 612, 620, 628, 632, 640, 868, 878, 903, 915, 960, 963, 976, 981, 1046, 1050, 1060, 1068, 1072, 1074, 1104, 1131], "ζ = 1/2": [73, 82, 100, 108, 114, 127, 135, 137, 149, 158, 159, 169, 180, 182, 194, 194, 211, 214, 220, 228, 236, 237, 240, 245, 256, 258, 267, 268, 275, 278, 291, 302, 315, 322, 329, 329, 340, 340, 347, 350, 359, 368, 405, 412, 437, 448, 502, 503, 503, 510, 523, 537, 546, 549, 575, 577, 607, 613, 626, 628, 632, 637, 867, 877, 906, 918, 960, 964, 980, 982, 1043, 1054, 1054, 1066, 1071, 1078, 1106, 1125]}, "(0, ζ, 0)": {"ζ = 0": [0, 0, 0, 98, 113, 117, 129, 144, 150, 162, 164, 172, 175, 181, 192, 199, 199, 202, 210, 214, 214, 233, 242, 247, 255, 262, 270, 271, 288, 291, 306, 309, 312, 329, 330, 340, 341, 343, 352, 353, 360, 376, 401, 405, 447, 448, 484, 496, 507, 511, 521, 534, 547, 554, 573, 585, 603, 617, 627, 628, 642, 647, 864, 877, 887, 899, 959, 960, 963, 978, 1048, 1048, 1052, 1072, 1075, 1077, 1131, 1150], "ζ = 1/4*": [57, 75, 98, 115, 120, 122, 141, 144, 148, 161, 162, 165, 174, 190, 192, 192, 199, 212, 213, 215, 217, 230, 231, 245, 245, 260, 266, 270, 279, 281, 292, 299, 314, 316, 327, 330, 334, 341, 344, 350, 359, 368, 417, 419, 452, 454, 493, 499, 509, 512, 533, 540, 549, 550, 571, 578, 598, 600, 627, 631, 642, 646, 865, 874, 889, 897, 962, 964, 966, 975, 1048, 1051, 1055, 1071, 1081, 1105, 1117, 1146], "ζ = 1/2": [106, 106, 122, 122, 132, 132, 142, 142, 154, 154, 160, 160, 175, 175, 191, 191, 211, 211, 219, 219, 223, 223, 230, 230, 244, 244, 264, 264, 278, 278, 287, 287, 313, 313, 326, 326, 335, 335, 340, 340, 355, 355, 430, 430, 458, 458, 498, 498, 514, 514, 543, 543, 552, 552, 574, 574, 588, 588, 626, 626, 644, 644, 869, 869, 893, 893, 966, 966, 970, 970, 1050, 1050, 1065, 1065, 1097, 1097, 1134, 1134]}, "(0, 0, ζ)": {"ζ = 0": [0, 0, 0, 97, 113, 117, 129, 144, 150, 162, 164, 170, 174, 181, 192, 197, 199, 201, 210, 213, 215, 233, 242, 247, 252, 262, 270, 272, 286, 292, 307, 312, 320, 328, 330, 339, 342, 344, 349, 357, 359, 370, 401, 405, 441, 448, 484, 496, 506, 513, 521, 534, 547, 554, 584, 595, 603, 611, 617, 628, 634, 642, 867, 876, 888, 898, 960, 961, 963, 972, 1047, 1052, 1063, 1074, 1074, 1076, 1129, 1136], "ζ = 1/4*": [28, 33, 51, 82, 95, 122, 141, 143, 150, 156, 162, 169, 174, 183, 190, 193, 199, 199, 209, 212, 217, 229, 248, 250, 252, 264, 271, 271, 285, 291, 308, 313, 321, 326, 329, 339, 342, 346, 349, 358, 359, 369, 402, 405, 442, 448, 485, 494, 507, 512, 524, 533, 548, 553, 586, 593, 605, 610, 618, 625, 637, 642, 867, 876, 888, 898, 959, 960, 965, 971, 1047, 1052, 1063, 1072, 1075, 1076, 1131, 1136], "ζ = 1/2": [52, 59, 64, 66, 99, 101, 132, 143, 153, 165, 167, 168, 175, 181, 187, 188, 193, 196, 214, 215, 219, 220, 252, 252, 254, 265, 272, 272, 285, 289, 312, 312, 321, 323, 329, 339, 344, 346, 349, 357, 363, 365, 403, 403, 445, 446, 488, 490, 509, 510, 528, 530, 549, 551, 589, 590, 608, 609, 620, 621, 639, 641, 867, 876, 888, 898, 959, 960, 967, 970, 1047, 1052, 1064, 1071, 1075, 1077, 1135, 1135]}}, "density_of_states": {"bin_width_cm-1": 100, "percent_of_modes": [3, 18, 19, 14, 6, 13, 6, 0, 4, 7, 7, 3]}, "mean_frequency_cm-1": 468, "mean_frequency_by_element_cm-1": {"Ni": 215, "Co": 201, "P": 635, "O": 523}, "debye_temperature_of_the_mean_frequency_K": 898, "widest_gap_cm-1": 216, "branch_groups": [{"branches": 42, "range_cm-1": [0, 383], "kinetic_energy_percent": {"O": 48, "Ni": 28, "Co": 14, "P": 11}}, {"branches": 4, "range_cm-1": [401, 458], "kinetic_energy_percent": {"O": 91}}, {"branches": 8, "range_cm-1": [484, 554], "kinetic_energy_percent": {"O": 87, "P": 11}}, {"branches": 8, "range_cm-1": [568, 647], "kinetic_energy_percent": {"O": 80, "P": 19}}, {"branches": 2, "range_cm-1": [863, 878], "kinetic_energy_percent": {"O": 73, "P": 26}}, {"branches": 2, "range_cm-1": [887, 918], "kinetic_energy_percent": {"O": 77, "P": 23}}, {"branches": 4, "range_cm-1": [958, 996], "kinetic_energy_percent": {"O": 84, "P": 15}}, {"branches": 8, "range_cm-1": [1039, 1150], "kinetic_energy_percent": {"O": 57, "P": 43}}], "zero_point_energy_meV_per_atom": 87.1, "vibrational_free_energy_meV_per_atom": {"50 K": 87, "100 K": 86, "200 K": 79, "298 K": 66, "600 K": -7, "1000 K": -155}, "vibrational_entropy_J_per_K_mol_atoms": {"50 K": 0.7, "100 K": 3.3, "200 K": 10.0, "298 K": 15.9, "600 K": 29.6, "1000 K": 41.3}, "isochoric_heat_capacity_J_per_K_mol_atoms": {"50 K": 1.8, "100 K": 6.4, "200 K": 12.9, "298 K": 16.7, "600 K": 21.8, "1000 K": 23.7}, "isochoric_specific_heat_at_298_K_J_per_g_K": 0.594, "mean_on_site_force_constant_N_per_m": {"Ni": 192, "Co": 167, "P": 980, "O": 340}, "rms_displacement_along_one_axis_at_298_K_Å": {"Ni": 0.072, "Co": 0.074, "P": 0.064, "O": 0.081}, "rms_displacement_along_one_axis_at_0_K_Å": {"Ni": 0.04, "Co": 0.041, "P": 0.039, "O": 0.054}, "rms_displacement_by_axis_at_298_K_Å": {"Ni": {"a": 0.076, "b": 0.068, "c": 0.071}, "Co": {"a": 0.073, "b": 0.078, "c": 0.071}, "P": {"a": 0.067, "b": 0.06, "c": 0.064}, "O": {"a": 0.084, "b": 0.076, "c": 0.082}}}, "structure": {"cell": {"a": 5.884, "b": 4.713, "c": 10.19, "beta": 91.17}, "sites": [["Ni", "2a", -0.0034, 0, 0.2529], ["Ni", "2a", 0.258, 0.5131, 0.4756], ["Co", "2a", 0.2622, 0.9804, 0.9765], ["P", "2a", 0.242, 0.4236, 0.1576], ["P", "2a", 0.25, 0.0773, 0.6531], ["O", "2a", 0.0356, 0.2327, 0.5869], ["O", "2a", 0.0282, 0.2678, 0.0934], ["O", "2a", 0.2244, 0.7464, 0.1515], ["O", "2a", 0.2325, 0.7542, 0.6466], ["O", "2a", 0.2449, 0.3067, 0.2987], ["O", "2a", 0.2476, 0.1913, 0.7945], ["O", "2a", 0.4374, 0.3105, 0.0747], ["O", "2a", 0.4475, 0.1977, 0.5745]], "relaxed_in": "r²SCAN+U (U = 2.4 eV on Ni and 2.3 eV on Co)", "starting_structure": "a calculated one from the Materials Project"}, "ground_state": {"method": "r²SCAN+U", "program": "dft", "energy_above_hull_meV_per_atom": 2, "magnetic_order": "antiferromagnetic"}, "notes_on_the_results": {"notes": ["The zone's boundary is listed only where a wave doubles the cell. The softest mode there has 43% of its kinetic energy on Ni, 33% on O and 17% on P, and moves the atoms mostly along a.", "The forces are those of its calculated antiferromagnetic order at 0 K."]}, "run_times": {"this_property": ["r²SCAN+U single point, 352 runs (spin-polarised): from 15 s (26 atoms, 32 k-points) to 2.9 min (52 atoms, 16 k-points) on 16 vCPUs, summing to 7.0 h.", "PBEsol+U single point, 3 runs (26 atoms, spin-polarised): from 56 s (36 k-points) to 7.5 min (128 k-points) on 4 vCPUs, summing to 10 min.", "PBEsol+U search for the lowest filling of the orbitals (26 atoms, 12 k-points, spin-polarised, light settings): 4.7 min on 4 vCPUs (Intel Xeon 6975P-C).", "PBEsol+U relaxation (26 atoms, 36 k-points, spin-polarised, 6 steps): 70 s on 4 vCPUs (AMD EPYC 9R45).", "PBEsol+U single point with band energies (26 atoms, 128 k-points, bands at 141 k-points, spin-polarised): 50 s on 16 vCPUs (AMD EPYC).", "PBEsol+U single point with band energies, 2 runs (26 atoms, 128 k-points, spin-polarised): 3.5 min (bands at 30 k-points) and 6.4 min (bands at 90 k-points) on 4 vCPUs (Intel Xeon Platinum 8488C).", "PBEsol+U DFPT permittivity and Born charges with their ground state (26 atoms, 36 k-points, 144-point k-mesh for the field's response in a reduced basis, spin-polarised): 8.4 min on 16 vCPUs (AMD EPYC).", "phonopy, phonon spectrum and thermal properties from given force constants (26 atoms): 19 s on 4 vCPUs (Intel Xeon).", "phonopy, phonon density of states from given force constants (26 atoms): 6 s on 4 vCPUs (Intel Xeon).", "phonopy, phonon dispersion from given force constants (26 atoms): 2 s on 4 vCPUs (Intel Xeon).", "Together these used 116 vCPU-hours."]}}